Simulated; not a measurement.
{"formula": "Hf6FeGe2", "space_group": "P-62m", "property": "relaxed structure and formation energy", "method": {"name": "r²SCAN", "program": "dft", "known_error": "On magnetic metals in our tests, it missed measured formation enthalpies by 0.08 eV per atom and volumes by 2% on average. Its competing phases and elements may have used any of our builds. Put on one zero, their energies agreed within 0.13 meV per atom in nine of ten, but about one magnetic run in fifty ended in another state."}, "notes": ["A learned potential took the relaxation's first steps, and DFT finished it. No distortion of lower symmetry was looked for, except any that an order of spins or orbitals brings, so the crystal may be unstable against one.", "The values with spin–orbit coupling rest on a further run, with no atom moved and the spins started along c. All the others leave it out.", "The hull is built from a list of measured and predicted phases of these elements, in the same method. Most of those were relaxed by a learned potential and then loosely by DFT, which in a few left the potential's cell as it was.", "In our tests the cohesive energies of 22 transition metals missed by 0.4 eV per atom on average, and a compound carries its elements' errors in proportion.", "The states at the Fermi level are averaged over about 0.1 eV.", "A label such as Hf1 counts that element's sites, in the structure's order.", "The formation energy is relative to hcp Hf, ferromagnetic bcc Fe and diamond Ge.", "Our list of phases has no other structure of this formula, so none was compared.", "r²SCAN puts the magnetic metals Cr, Fe and Co too low in energy beside many of their compounds, so one that has been made can seem unstable, most of all where that element is among its competing phases. In our tests, the formation energies of CoSb, Co₂P, Zr₂Co, HfCo₂, FeGe, FeSi and Cr₃Si lay about 0.1 to 0.2 eV per atom above measured ones, but those of Pt's alloys with Cr or Fe (CrPt₃, FePt, FePt₃ and Fe₃Pt) lay about as far below.", "r²SCAN can give a metal moments that are too large, or that the real one lacks, and can choose the wrong order."], "values": {"formation_energy_eV_per_atom": -0.456, "energy_above_hull_meV_per_atom": 66, "cohesive_energy_eV_per_atom": 6.08, "band_gap_eV": 0.0, "states_at_fermi_level_per_eV_per_atom": 0.79, "unenhanced_sommerfeld_coefficient_mJ_per_K2_per_mol_of_atoms": 1.86, "density_g_per_cm3": 12.29, "volume_Å3_per_atom": 19.1, "magnetic_order": "ferromagnetic", "kind_of_order_is_decided_in_this_method": true, "net_moment_μB_per_formula_unit": 2.62, "formation_energy_with_spin_orbit_eV_per_atom": -0.46, "band_gap_with_spin_orbit_eV": 0.0, "states_at_fermi_level_with_spin_orbit_per_eV_per_atom": 0.77, "dimensions_of_bonding": 3, "is_polar": false, "nearest_neighbours_Å": {"Hf–Fe": 2.58, "Hf–Ge": 2.83}, "neighbours": {"Hf1": "4 Ge at 2.89 Å, 1 Fe at 3.00 Å and 8 Hf (2 at 3.14, 4 at 3.19 and 2 at 3.63 Å)", "Hf2": "2 Fe at 2.58 Å, 2 Ge at 2.83 Å and 10 Hf (8 at 3.14 to 3.19 and 2 at 3.63 Å)", "Fe": "9 Hf (6 at 2.58 and 3 at 3.00 Å)", "Ge": "9 Hf (3 at 2.83 and 6 at 2.89 Å)"}, "shortest_distances_of_other_pairs_Å": {"Fe–Fe": 3.63, "Ge–Ge": 3.63}, "lowest_mixture_of_other_formulas": [{"formula": "Hf2Ge", "space_group": "I4/mcm", "share_of_atoms": 0.667, "formation_energy_eV_per_atom": -0.718, "structure_is_from": "the Materials Project"}, {"formula": "HfFe2", "space_group": "Fd-3m", "share_of_atoms": 0.167, "formation_energy_eV_per_atom": -0.256, "structure_is_from": "the Materials Project"}, {"formula": "Hf", "share_of_atoms": 0.167}], "energy_above_that_mixture_meV_per_atom": 66}, "structure": {"cell": {"a": 7.398, "c": 3.627}, "sites": [["Hf", "3f", 0.4061, 0, 0], ["Hf", "3g", 0.7519, 0, 0.5], ["Fe", "1a", 0, 0, 0], ["Ge", "2d", "1/3", "2/3", 0.5]], "relaxed_in": "r²SCAN", "before_relaxation": {"source": "a calculated one from the Alexandria database", "space_group": "P-62m", "cell": {"a": 7.57, "c": 3.451}, "sites": [["Hf", "3f", 0.4043, 0, 0], ["Hf", "3g", 0.7513, 0, 0.5], ["Fe", "1a", 0, 0, 0], ["Ge", "2d", "1/3", "2/3", 0.5]]}}, "run_times": {"relaxation_and_ground_state": ["The learned potential PET-OMat, first guess at the structure, which DFT may not use (9 atoms): 11 s on 4 vCPUs (AMD EPYC).", "r²SCAN single point, 13 runs (9 atoms): from 16 s (297 k-points, light settings) to 92 s (672 k-points, spin-polarised) on 4 vCPUs, summing to 8.3 min.", "r²SCAN single point, 9 runs (spin-polarised): from 22 s (18 atoms, 150 k-points, light settings) to 3.4 min (36 atoms, 144 k-points, light settings) on 16 vCPUs, summing to 11 min.", "r²SCAN relaxation, 2 runs (spin-polarised): 24 s (9 atoms, 275 k-points, 6 steps) and 57 s (18 atoms, 112 k-points, 5 steps) on 16 vCPUs (AMD EPYC).", "r²SCAN single point with band energies (9 atoms, 672 k-points, bands at 132 k-points, spin-polarised): 39 s on 16 vCPUs (AMD EPYC).", "r²SCAN single point with density of states (9 atoms, 128 k-points, 1,024-point k-mesh for the density of states, spin-polarised): 20 s on 16 vCPUs (AMD EPYC).", "r²SCAN+SOC single point with density of states (9 atoms, 128 k-points, 1,024-point k-mesh for the density of states): 52 s on 16 vCPUs (AMD EPYC).", "Together these used 4.4 vCPU-hours."]}}